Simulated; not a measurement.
{"material": "amorphous Ge₃₈Ga₁₉Se₄₃", "nominal_atomic_percent": {"Ga": 19.0, "Ge": 38.0, "Se": 43.0}, "how_its_cells_were_made": "A learned potential (a NEP) cooled 6 melts of about 100 atoms (starting temperature 1200 K) at 0.7 K/ps, under 0.3 GPa, and another, PET-MAD, annealed them. VASP, in r²SCAN+rVV10 without spin, then relaxed each glass's atoms and volume at 0 K. The melts were cooled under a load, which was chosen to bring six trial glasses near their measured densities. So fast a quench leaves more disorder than a real glass has, and the composition may really crystallise or unmix.", "cell": "Number 6 of 6. One cell's values scatter about the glass's.", "atoms_in_the_cell": {"Ga": 20, "Ge": 39, "Se": 44}, "structure": {"method": "A learned potential's quench, last relaxed in r²SCAN+rVV10 by our DFT code.", "cubic_cell_side_angstrom": 13.86, "positions_angstrom": {"Ga": [[7.61, 8.94, 1.51], [9.77, 3.33, 9.48], [9.12, 4.06, 6.07], [11.48, 11.58, 10.98], [9.87, 0.11, 8.65], [7.52, 11.35, 10.1], [8.21, 2.29, 2.33], [6.51, 7.19, 12.18], [0.73, 11.58, 11.94], [3.09, 4.36, 12.73], [5.76, 3.78, 4.76], [0.68, 6.89, 6.93], [10.48, 8.82, 3.7], [1.61, 0.04, 5.36], [7.97, 1.34, 12.24], [4.77, 2.06, 1.8], [10.79, 7.94, 7.36], [5.62, 13.19, 8.59], [12.74, 6.55, 3.6], [2.65, 5.07, 2.48]], "Ge": [[13.03, 13.38, 7.71], [4.73, 11.22, 7.29], [11.69, 5.57, 13.1], [11.69, 6.4, 10.66], [6.82, 12.72, 0.65], [7.16, 13.14, 4.96], [2.0, 7.78, 10.64], [4.14, 10.33, 2.44], [10.44, 7.55, 0.42], [10.97, 5.54, 6.88], [0.78, 0.45, 9.43], [12.38, 0.07, 3.91], [4.35, 7.09, 7.75], [1.9, 6.49, 12.72], [5.21, 3.4, 8.9], [3.84, 7.05, 5.37], [13.72, 6.85, 0.17], [2.82, 4.0, 9.26], [11.26, 13.78, 0.29], [13.49, 8.06, 10.12], [5.83, 10.37, 0.65], [13.31, 9.26, 1.15], [3.26, 8.1, 0.04], [11.5, 2.44, 0.84], [6.59, 3.16, 11.05], [4.59, 9.3, 8.83], [3.36, 9.94, 10.88], [8.9, 13.12, 13.24], [6.21, 5.54, 8.09], [2.29, 1.0, 7.5], [5.77, 1.42, 5.38], [4.91, 8.23, 3.53], [2.27, 6.29, 8.74], [4.98, 11.85, 4.21], [1.98, 9.85, 1.27], [7.56, 6.73, 9.94], [4.74, 1.33, 7.61], [5.03, 9.1, 12.53], [10.12, 0.57, 5.0]], "Se": [[9.24, 11.09, 11.86], [1.47, 11.98, 9.72], [12.95, 8.94, 3.67], [5.54, 4.72, 12.63], [3.4, 4.69, 4.78], [8.56, 4.65, 11.04], [2.95, 11.68, 5.59], [2.22, 2.77, 11.2], [12.83, 9.7, 11.81], [13.07, 5.27, 5.67], [5.44, 0.72, 13.78], [0.49, 1.36, 3.67], [12.69, 13.28, 12.14], [9.07, 2.88, 0.18], [11.36, 1.27, 7.07], [1.75, 8.05, 5.14], [10.21, 1.32, 10.69], [2.72, 3.13, 1.01], [13.1, 8.77, 7.81], [13.37, 12.3, 5.54], [0.23, 5.25, 2.08], [11.84, 4.54, 8.97], [5.67, 12.55, 10.92], [1.49, 3.24, 7.45], [7.17, 5.57, 5.82], [6.09, 10.14, 5.64], [2.26, 11.77, 13.7], [7.2, 7.83, 3.56], [11.3, 11.82, 8.62], [9.65, 9.34, 5.87], [8.31, 2.59, 7.75], [8.03, 6.86, 0.2], [8.02, 12.61, 8.03], [12.53, 3.34, 12.67], [7.03, 9.3, 8.91], [9.69, 10.09, 1.83], [9.87, 7.8, 9.76], [9.91, 2.92, 4.03], [8.02, 13.71, 2.62], [6.37, 3.84, 2.38], [3.92, 1.12, 3.83], [10.42, 6.44, 2.81], [4.31, 6.61, 1.67], [12.16, 12.41, 2.04]]}}, "density": {"method": "The volume that VASP's r²SCAN+rVV10 gave after the learned potential's quench.", "known_error": "It was about 4% under the measured density in 32 chalcogenide glasses and films.", "g_per_cm3": 4.8}, "thermal_conductivity": {"method": "Calculated by the harmonic theory of Allen and Feldman, in r²SCAN+rVV10 without spin, by our plane-wave PAW DFT code. That relaxed the cell's atoms again at its volume, to 0.003 eV/Å, and found its force constants by perturbation theory, at 420 eV and Γ. They were interpolated to 4×4×4 wavevectors, with the long-ranged forces of the Born charges. A mode's diffusivity sums its couplings to the others by the heat flux, and we gave that sum's delta function a Gaussian's standard deviation of 0.48 meV, which is four spacings of the lower half of the modes. The modes have Bose–Einstein statistics, and the structure is frozen at every temperature. Anharmonicity, the long free paths of sound waves, any electrons' heat and a film's interfaces are left out.", "known_error": "It usually reads low, and it failed its check on changes. For about 35 chalcogenide glasses and films at room temperature, it gave a median of about 0.75 of the measured value, and 0.6 to 1.15 for eight in ten. Most bulk selenides read about 0.7, as did Ge₂Sb₂Te₅, the best-measured film, while one laboratory's films and two Te-rich glasses mostly read high. It followed the changes among bulk Ge–Ga–Se glasses, but among like tellurides it did worse than assuming none. Other temperatures are unchecked, and many such glasses soften or crystallise below 600 K.", "at_300_k_w_per_m_k": 0.235, "along_x_y_and_z_at_300_k_w_per_m_k": [0.241, 0.205, 0.261], "by_temperature_w_per_m_k": {"100 K": 0.2, "150 K": 0.22, "200 K": 0.228, "250 K": 0.233, "300 K": 0.235, "400 K": 0.238, "500 K": 0.239, "600 K": 0.24}}, "dielectric_response": {"method": "Perturbation theory in r²SCAN+rVV10 by our DFT code, on one shifted k-point, with the ions' part from the harmonic modes at Γ. One soft mode can dominate that part in a cell.", "known_error": "These weren't checked against measurements, and defect levels in a quenched cell's gap can inflate them. In 99 chalcogenide cells the electronic constant was a median 6% above that of a method in VASP, and the static one 9%. In this cell, the program warned that the k-points may be too few for this response.", "electronic_dielectric_constant": 11.1, "static_dielectric_constant": 18.4, "mean_born_charges_e": {"Ga": 2.45, "Ge": 1.01, "Se": -2.01}}, "run_times": ["r²SCAN+rVV10 relaxation, perturbation theory with a field and Allen–Feldman sums in our DFT code (103 atoms): 3,261 s on 16 vCPUs (AMD EPYC)."]}